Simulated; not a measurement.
{"series": "A molecule breaks one of a surface atom's bonds (the etchant: HF; the surface: amorphous SiO₂ with 4.1 OH per nm²; the site: 2; the bond: to OH; the atom's end groups: F(OH); the atom's bonds to the solid: 2)", "what_changes": "the proton's relay", "about": "These values are gathered from the members' own records, and the series may have further members that aren't given here. A pair of members is compared in the methods that have both. The methods disagree on it if two put it in opposite orders, each by more than any stated margin, and it's otherwise too close to tell if one is within that margin. Signs are counted likewise. A percentage is null where the mean size is within the margin. Agreement between methods doesn't show that they're right.", "quantities": [{"quantity": "the barrier from the lowest earlier minimum on the surface to the saddle, in eV", "methods_and_checks": ["Plane-wave PAW DFT on slabs in the DFT code, with no zero-point terms. A learned potential proposed the structures, r²SCAN+rVV10 converged them, and any other method is a single point on those. Where 17 saddles from the same search were set against experiments, mostly for small molecules on silicon and metals, r²SCAN+rVV10's energy from the gas was off by 0.38 eV on average (70% of their mean size), and too low in 16. Against seven measured activation energies of eliminations from silanes, halodisilanes and germanes in the gas, r²SCAN+rVV10 with zero-point terms was off by 0.18 eV on average (8%), and missed our mark on the changes between like reactions (0.28 eV off, or about 100% of their mean size). On those molecules ωB97M-V (7%) and CCSD(T) (5%) met our marks. The highest step of one atom's removal didn't predict the measured activation energies of eight whole etches of Si and SiO₂, and missed our mark. Three of those, all by halogens or their atoms, had a stage for which no path to a stable product was found, and the other five were off by 0.8 eV on average (about 80%). RPBE has no dispersion term, so can put a state that dispersion binds, as it does a large adsorbed molecule, far too high. The methods' agreement is therefore also counted without it. A value “on a cluster” is a hybrid's on the slab, corrected to the named method on a cluster that is cut from it, and so isn't independent of that hybrid's."], "members": [{"member": "HF", "note": "Its own record lists a doubt.", "r²SCAN+rVV10": 0.73, "CCSD(T) on a cluster": 0.99, "HSE06-D3(BJ)": 0.83, "rev-vdW-DF2": 0.69, "RPBE": 0.8, "ωB97M-V": 0.86}, {"member": "H₂O", "note": "Only a part of the step has a saddle."}, {"member": "NH₃", "note": "Only a part of the step has a saddle. In its adsorbed state a proton is shared or has passed to a base."}, {"member": "none", "note": "Its own record lists a doubt.", "r²SCAN+rVV10": 1.16, "CCSD(T) on a cluster": 1.35, "HSE06-D3(BJ)": 1.18, "rev-vdW-DF2": 1.08, "RPBE": 1.1, "ωB97M-V": 1.23}], "agreement": {"margin": 0.03, "all methods but CCSD(T) on a cluster and RPBE": {"on_each_member's_sign": {"agree": 2, "disagree": 0}, "on_each_pair's_order": {"agree": 1, "disagree": 0}}, "all methods": {"on_each_member's_sign": {"agree": 2, "disagree": 0}, "on_each_pair's_order": {"agree": 1, "disagree": 0}}, "HSE06-D3(BJ) against r²SCAN+rVV10": {"on_each_member's_sign": {"agree": 2, "disagree": 0}, "on_each_pair's_order": {"agree": 1, "disagree": 0}, "mean_difference": 0.06, "mean_absolute_difference_as_percent_of_the_mean_size": 6.3, "mean_absolute_difference_in_changes_between_members_as_percent_of_their_mean_size": 18.6}, "rev-vdW-DF2 against r²SCAN+rVV10": {"on_each_member's_sign": {"agree": 2, "disagree": 0}, "on_each_pair's_order": {"agree": 1, "disagree": 0}, "mean_difference": -0.06, "mean_absolute_difference_as_percent_of_the_mean_size": 6.3, "mean_absolute_difference_in_changes_between_members_as_percent_of_their_mean_size": 9.3}, "ωB97M-V against r²SCAN+rVV10": {"on_each_member's_sign": {"agree": 2, "disagree": 0}, "on_each_pair's_order": {"agree": 1, "disagree": 0}, "mean_difference": 0.1, "mean_absolute_difference_as_percent_of_the_mean_size": 10.6, "mean_absolute_difference_in_changes_between_members_as_percent_of_their_mean_size": 14.0}, "CCSD(T) on a cluster against r²SCAN+rVV10": {"on_each_member's_sign": {"agree": 2, "disagree": 0}, "on_each_pair's_order": {"agree": 1, "disagree": 0}, "mean_difference": 0.225, "mean_absolute_difference_as_percent_of_the_mean_size": 23.8, "mean_absolute_difference_in_changes_between_members_as_percent_of_their_mean_size": 16.3}, "RPBE against r²SCAN+rVV10": {"on_each_member's_sign": {"agree": 2, "disagree": 0}, "on_each_pair's_order": {"agree": 1, "disagree": 0}, "mean_difference": 0.005, "mean_absolute_difference_as_percent_of_the_mean_size": 6.9, "mean_absolute_difference_in_changes_between_members_as_percent_of_their_mean_size": 30.2}}}, {"quantity": "the largest rise on the whole way from the reactants to the products, any desorption included, in eV", "methods_and_checks": ["Plane-wave PAW DFT on slabs in the DFT code, with no zero-point terms. A learned potential proposed the structures, r²SCAN+rVV10 converged them, and any other method is a single point on those. Where 17 saddles from the same search were set against experiments, mostly for small molecules on silicon and metals, r²SCAN+rVV10's energy from the gas was off by 0.38 eV on average (70% of their mean size), and too low in 16. Against seven measured activation energies of eliminations from silanes, halodisilanes and germanes in the gas, r²SCAN+rVV10 with zero-point terms was off by 0.18 eV on average (8%), and missed our mark on the changes between like reactions (0.28 eV off, or about 100% of their mean size). On those molecules ωB97M-V (7%) and CCSD(T) (5%) met our marks. The highest step of one atom's removal didn't predict the measured activation energies of eight whole etches of Si and SiO₂, and missed our mark. Three of those, all by halogens or their atoms, had a stage for which no path to a stable product was found, and the other five were off by 0.8 eV on average (about 80%). RPBE has no dispersion term, so can put a state that dispersion binds, as it does a large adsorbed molecule, far too high. The methods' agreement is therefore also counted without it. A value “on a cluster” is a hybrid's on the slab, corrected to the named method on a cluster that is cut from it, and so isn't independent of that hybrid's."], "members": [{"member": "HF", "note": "Its own record lists a doubt. It includes the relay's own desorption.", "r²SCAN+rVV10": 1.06, "CCSD(T) on a cluster": 0.99, "HSE06-D3(BJ)": 0.92, "rev-vdW-DF2": 0.9, "RPBE": 0.8, "ωB97M-V": 0.95}, {"member": "H₂O", "note": "Its own record lists a doubt. It includes the relay's own desorption.", "r²SCAN+rVV10": 1.19, "CCSD(T) on a cluster": 1.0, "HSE06-D3(BJ)": 1.07, "rev-vdW-DF2": 1.05, "RPBE": 0.76, "ωB97M-V": 1.1}, {"member": "NH₃", "note": "Its own record lists a doubt. Its path starts with one bond already parted, for which no saddle was located. In its adsorbed state a proton is shared or has passed to a base. It includes the relay's own desorption.", "r²SCAN+rVV10": 1.45, "CCSD(T) on a cluster": 1.1, "HSE06-D3(BJ)": 1.32, "rev-vdW-DF2": 1.38, "RPBE": 0.63, "ωB97M-V": 1.22}, {"member": "none", "note": "Its own record lists a doubt.", "r²SCAN+rVV10": 1.16, "CCSD(T) on a cluster": 1.35, "HSE06-D3(BJ)": 1.18, "rev-vdW-DF2": 1.08, "RPBE": 1.1, "ωB97M-V": 1.23}], "agreement": {"margin": 0.03, "all methods but CCSD(T) on a cluster and RPBE": {"on_each_member's_sign": {"agree": 4, "disagree": 0}, "on_each_pair's_order": {"agree": 4, "disagree": 0, "too_close_to_tell": 2}}, "all methods": {"on_each_member's_sign": {"agree": 4, "disagree": 0}, "on_each_pair's_order": {"agree": 1, "disagree": 4, "too_close_to_tell": 1}}, "HSE06-D3(BJ) against r²SCAN+rVV10": {"on_each_member's_sign": {"agree": 4, "disagree": 0}, "on_each_pair's_order": {"agree": 5, "disagree": 0, "too_close_to_tell": 1}, "mean_difference": -0.0925, "mean_absolute_difference_as_percent_of_the_mean_size": 8.4, "mean_absolute_difference_in_changes_between_members_as_percent_of_their_mean_size": 40.8}, "rev-vdW-DF2 against r²SCAN+rVV10": {"on_each_member's_sign": {"agree": 4, "disagree": 0}, "on_each_pair's_order": {"agree": 5, "disagree": 0, "too_close_to_tell": 1}, "mean_difference": -0.112, "mean_absolute_difference_as_percent_of_the_mean_size": 9.3, "mean_absolute_difference_in_changes_between_members_as_percent_of_their_mean_size": 27.5}, "ωB97M-V against r²SCAN+rVV10": {"on_each_member's_sign": {"agree": 4, "disagree": 0}, "on_each_pair's_order": {"agree": 4, "disagree": 0, "too_close_to_tell": 2}, "mean_difference": -0.09, "mean_absolute_difference_as_percent_of_the_mean_size": 10.3, "mean_absolute_difference_in_changes_between_members_as_percent_of_their_mean_size": 76.7}, "CCSD(T) on a cluster against r²SCAN+rVV10": {"on_each_member's_sign": {"agree": 4, "disagree": 0}, "on_each_pair's_order": {"agree": 3, "disagree": 1, "too_close_to_tell": 2}, "mean_difference": -0.105, "mean_absolute_difference_as_percent_of_the_mean_size": 16.5, "mean_absolute_difference_in_changes_between_members_as_percent_of_their_mean_size": 145.0}, "RPBE against r²SCAN+rVV10": {"on_each_member's_sign": {"agree": 4, "disagree": 0}, "on_each_pair's_order": {"agree": 1, "disagree": 4, "too_close_to_tell": 1}, "mean_difference": -0.392, "mean_absolute_difference_as_percent_of_the_mean_size": 32.3, "mean_absolute_difference_in_changes_between_members_as_percent_of_their_mean_size": 204.2}}}, {"quantity": "the saddle's energy from the gas, in eV", "methods_and_checks": ["Plane-wave PAW DFT on slabs in the DFT code, with no zero-point terms. A learned potential proposed the structures, r²SCAN+rVV10 converged them, and any other method is a single point on those. Where 17 saddles from the same search were set against experiments, mostly for small molecules on silicon and metals, r²SCAN+rVV10's energy from the gas was off by 0.38 eV on average (70% of their mean size), and too low in 16. Against seven measured activation energies of eliminations from silanes, halodisilanes and germanes in the gas, r²SCAN+rVV10 with zero-point terms was off by 0.18 eV on average (8%), and missed our mark on the changes between like reactions (0.28 eV off, or about 100% of their mean size). On those molecules ωB97M-V (7%) and CCSD(T) (5%) met our marks. The highest step of one atom's removal didn't predict the measured activation energies of eight whole etches of Si and SiO₂, and missed our mark. Three of those, all by halogens or their atoms, had a stage for which no path to a stable product was found, and the other five were off by 0.8 eV on average (about 80%). RPBE has no dispersion term, so can put a state that dispersion binds, as it does a large adsorbed molecule, far too high. The methods' agreement is therefore also counted without it. A value “on a cluster” is a hybrid's on the slab, corrected to the named method on a cluster that is cut from it, and so isn't independent of that hybrid's."], "members": [{"member": "HF", "note": "Its own record lists a doubt.", "r²SCAN+rVV10": -0.53, "CCSD(T) on a cluster": -0.08, "HSE06-D3(BJ)": -0.23, "rev-vdW-DF2": -0.39, "RPBE": 0.43, "ωB97M-V": -0.25}, {"member": "H₂O", "note": "Only a part of the step has a saddle."}, {"member": "NH₃", "note": "Only a part of the step has a saddle. In its adsorbed state a proton is shared or has passed to a base."}, {"member": "none", "note": "Its own record lists a doubt.", "r²SCAN+rVV10": 0.37, "CCSD(T) on a cluster": 0.65, "HSE06-D3(BJ)": 0.52, "rev-vdW-DF2": 0.4, "RPBE": 0.81, "ωB97M-V": 0.51}], "agreement": {"margin": 0.03, "all methods but CCSD(T) on a cluster and RPBE": {"on_each_member's_sign": {"agree": 2, "disagree": 0}, "on_each_pair's_order": {"agree": 1, "disagree": 0}}, "all methods": {"on_each_member's_sign": {"agree": 1, "disagree": 1}, "on_each_pair's_order": {"agree": 1, "disagree": 0}}, "HSE06-D3(BJ) against r²SCAN+rVV10": {"on_each_member's_sign": {"agree": 2, "disagree": 0}, "on_each_pair's_order": {"agree": 1, "disagree": 0}, "mean_difference": 0.225, "mean_absolute_difference_as_percent_of_the_mean_size": 50.0, "mean_absolute_difference_in_changes_between_members_as_percent_of_their_mean_size": 16.7}, "rev-vdW-DF2 against r²SCAN+rVV10": {"on_each_member's_sign": {"agree": 2, "disagree": 0}, "on_each_pair's_order": {"agree": 1, "disagree": 0}, "mean_difference": 0.085, "mean_absolute_difference_as_percent_of_the_mean_size": 18.9, "mean_absolute_difference_in_changes_between_members_as_percent_of_their_mean_size": 12.2}, "ωB97M-V against r²SCAN+rVV10": {"on_each_member's_sign": {"agree": 2, "disagree": 0}, "on_each_pair's_order": {"agree": 1, "disagree": 0}, "mean_difference": 0.21, "mean_absolute_difference_as_percent_of_the_mean_size": 46.7, "mean_absolute_difference_in_changes_between_members_as_percent_of_their_mean_size": 15.6}, "CCSD(T) on a cluster against r²SCAN+rVV10": {"on_each_member's_sign": {"agree": 2, "disagree": 0}, "on_each_pair's_order": {"agree": 1, "disagree": 0}, "mean_difference": 0.365, "mean_absolute_difference_as_percent_of_the_mean_size": 81.1, "mean_absolute_difference_in_changes_between_members_as_percent_of_their_mean_size": 18.9}, "RPBE against r²SCAN+rVV10": {"on_each_member's_sign": {"agree": 1, "disagree": 1}, "on_each_pair's_order": {"agree": 1, "disagree": 0}, "mean_difference": 0.7, "mean_absolute_difference_as_percent_of_the_mean_size": 155.6, "mean_absolute_difference_in_changes_between_members_as_percent_of_their_mean_size": 57.8}}}, {"quantity": "the adsorption energy, in eV", "methods_and_checks": ["Plane-wave PAW DFT on slabs in the DFT code, with no zero-point terms. A learned potential proposed the structures, r²SCAN+rVV10 converged them, and any other method is a single point on those. Where 17 saddles from the same search were set against experiments, mostly for small molecules on silicon and metals, r²SCAN+rVV10's energy from the gas was off by 0.38 eV on average (70% of their mean size), and too low in 16. Against seven measured activation energies of eliminations from silanes, halodisilanes and germanes in the gas, r²SCAN+rVV10 with zero-point terms was off by 0.18 eV on average (8%), and missed our mark on the changes between like reactions (0.28 eV off, or about 100% of their mean size). On those molecules ωB97M-V (7%) and CCSD(T) (5%) met our marks. The highest step of one atom's removal didn't predict the measured activation energies of eight whole etches of Si and SiO₂, and missed our mark. Three of those, all by halogens or their atoms, had a stage for which no path to a stable product was found, and the other five were off by 0.8 eV on average (about 80%). RPBE has no dispersion term, so can put a state that dispersion binds, as it does a large adsorbed molecule, far too high. The methods' agreement is therefore also counted without it. A value “on a cluster” is a hybrid's on the slab, corrected to the named method on a cluster that is cut from it, and so isn't independent of that hybrid's."], "members": [{"member": "HF", "note": "Its own record lists a doubt.", "r²SCAN+rVV10": -1.26, "CCSD(T) on a cluster": -1.08, "HSE06-D3(BJ)": -1.06, "rev-vdW-DF2": -1.08, "RPBE": -0.37, "ωB97M-V": -1.11}, {"member": "H₂O", "note": "Its own record lists a doubt.", "r²SCAN+rVV10": -1.43, "CCSD(T) on a cluster": -1.16, "HSE06-D3(BJ)": -1.21, "rev-vdW-DF2": -1.24, "RPBE": -0.53, "ωB97M-V": -1.22}, {"member": "NH₃", "note": "Its own record lists a doubt. Its path starts with one bond already parted, for which no saddle was located. In its adsorbed state a proton is shared or has passed to a base.", "r²SCAN+rVV10": -1.74, "CCSD(T) on a cluster": -1.38, "HSE06-D3(BJ)": -1.48, "rev-vdW-DF2": -1.57, "RPBE": -0.74, "ωB97M-V": -1.48}, {"member": "none", "note": "Its own record lists a doubt.", "r²SCAN+rVV10": -0.79, "CCSD(T) on a cluster": -0.7, "HSE06-D3(BJ)": -0.66, "rev-vdW-DF2": -0.68, "RPBE": -0.29, "ωB97M-V": -0.72}], "agreement": {"margin": 0.03, "all methods but CCSD(T) on a cluster and RPBE": {"on_each_member's_sign": {"agree": 4, "disagree": 0}, "on_each_pair's_order": {"agree": 6, "disagree": 0}}, "all methods": {"on_each_member's_sign": {"agree": 4, "disagree": 0}, "on_each_pair's_order": {"agree": 6, "disagree": 0}}, "HSE06-D3(BJ) against r²SCAN+rVV10": {"on_each_member's_sign": {"agree": 4, "disagree": 0}, "on_each_pair's_order": {"agree": 6, "disagree": 0}, "mean_difference": 0.202, "mean_absolute_difference_as_percent_of_the_mean_size": 15.5, "mean_absolute_difference_in_changes_between_members_as_percent_of_their_mean_size": 13.6}, "rev-vdW-DF2 against r²SCAN+rVV10": {"on_each_member's_sign": {"agree": 4, "disagree": 0}, "on_each_pair's_order": {"agree": 6, "disagree": 0}, "mean_difference": 0.162, "mean_absolute_difference_as_percent_of_the_mean_size": 12.5, "mean_absolute_difference_in_changes_between_members_as_percent_of_their_mean_size": 8.3}, "ωB97M-V against r²SCAN+rVV10": {"on_each_member's_sign": {"agree": 4, "disagree": 0}, "on_each_pair's_order": {"agree": 6, "disagree": 0}, "mean_difference": 0.172, "mean_absolute_difference_as_percent_of_the_mean_size": 13.2, "mean_absolute_difference_in_changes_between_members_as_percent_of_their_mean_size": 20.9}, "CCSD(T) on a cluster against r²SCAN+rVV10": {"on_each_member's_sign": {"agree": 4, "disagree": 0}, "on_each_pair's_order": {"agree": 6, "disagree": 0}, "mean_difference": 0.225, "mean_absolute_difference_as_percent_of_the_mean_size": 17.2, "mean_absolute_difference_in_changes_between_members_as_percent_of_their_mean_size": 29.8}, "RPBE against r²SCAN+rVV10": {"on_each_member's_sign": {"agree": 4, "disagree": 0}, "on_each_pair's_order": {"agree": 6, "disagree": 0}, "mean_difference": 0.823, "mean_absolute_difference_as_percent_of_the_mean_size": 63.0, "mean_absolute_difference_in_changes_between_members_as_percent_of_their_mean_size": 50.0}}}, {"quantity": "the reaction energy, in eV", "methods_and_checks": ["Plane-wave PAW DFT on slabs in the DFT code, with no zero-point terms. A learned potential proposed the structures, r²SCAN+rVV10 converged them, and any other method is a single point on those. Where 17 saddles from the same search were set against experiments, mostly for small molecules on silicon and metals, r²SCAN+rVV10's energy from the gas was off by 0.38 eV on average (70% of their mean size), and too low in 16. Against seven measured activation energies of eliminations from silanes, halodisilanes and germanes in the gas, r²SCAN+rVV10 with zero-point terms was off by 0.18 eV on average (8%), and missed our mark on the changes between like reactions (0.28 eV off, or about 100% of their mean size). On those molecules ωB97M-V (7%) and CCSD(T) (5%) met our marks. The highest step of one atom's removal didn't predict the measured activation energies of eight whole etches of Si and SiO₂, and missed our mark. Three of those, all by halogens or their atoms, had a stage for which no path to a stable product was found, and the other five were off by 0.8 eV on average (about 80%). RPBE has no dispersion term, so can put a state that dispersion binds, as it does a large adsorbed molecule, far too high. The methods' agreement is therefore also counted without it. A value “on a cluster” is a hybrid's on the slab, corrected to the named method on a cluster that is cut from it, and so isn't independent of that hybrid's. A relay comes back unchanged, so it can't change this energy. Any differences here only show which forms of the surface and the product each case's search found."], "members": [{"member": "HF", "note": "Its own record lists a doubt.", "r²SCAN+rVV10": -0.26, "CCSD(T) on a cluster": -0.26, "HSE06-D3(BJ)": -0.14, "rev-vdW-DF2": -0.17, "RPBE": -0.16, "ωB97M-V": -0.24}, {"member": "H₂O", "note": "Its own record lists a doubt.", "r²SCAN+rVV10": -0.29, "CCSD(T) on a cluster": -0.28, "HSE06-D3(BJ)": -0.16, "rev-vdW-DF2": -0.2, "RPBE": -0.17, "ωB97M-V": -0.27}, {"member": "NH₃", "note": "Its own record lists a doubt. In its adsorbed state a proton is shared or has passed to a base.", "r²SCAN+rVV10": -0.29, "CCSD(T) on a cluster": -0.28, "HSE06-D3(BJ)": -0.16, "rev-vdW-DF2": -0.2, "RPBE": -0.17, "ωB97M-V": -0.27}, {"member": "none", "note": "Its own record lists a doubt.", "r²SCAN+rVV10": -0.29, "CCSD(T) on a cluster": -0.28, "HSE06-D3(BJ)": -0.16, "rev-vdW-DF2": -0.2, "RPBE": -0.17, "ωB97M-V": -0.26}], "agreement": {"margin": 0.03, "all methods but CCSD(T) on a cluster and RPBE": {"on_each_member's_sign": {"agree": 4, "disagree": 0}, "on_each_pair's_order": {"agree": 0, "disagree": 0, "too_close_to_tell": 6}}, "all methods": {"on_each_member's_sign": {"agree": 4, "disagree": 0}, "on_each_pair's_order": {"agree": 0, "disagree": 0, "too_close_to_tell": 6}}, "HSE06-D3(BJ) against r²SCAN+rVV10": {"on_each_member's_sign": {"agree": 4, "disagree": 0}, "on_each_pair's_order": {"agree": 0, "disagree": 0, "too_close_to_tell": 6}, "mean_difference": 0.127, "mean_absolute_difference_as_percent_of_the_mean_size": 45.1, "mean_absolute_difference_in_changes_between_members_as_percent_of_their_mean_size": null}, "rev-vdW-DF2 against r²SCAN+rVV10": {"on_each_member's_sign": {"agree": 4, "disagree": 0}, "on_each_pair's_order": {"agree": 0, "disagree": 0, "too_close_to_tell": 6}, "mean_difference": 0.09, "mean_absolute_difference_as_percent_of_the_mean_size": 31.9, "mean_absolute_difference_in_changes_between_members_as_percent_of_their_mean_size": null}, "ωB97M-V against r²SCAN+rVV10": {"on_each_member's_sign": {"agree": 4, "disagree": 0}, "on_each_pair's_order": {"agree": 0, "disagree": 0, "too_close_to_tell": 6}, "mean_difference": 0.0225, "mean_absolute_difference_as_percent_of_the_mean_size": 8.0, "mean_absolute_difference_in_changes_between_members_as_percent_of_their_mean_size": null}, "CCSD(T) on a cluster against r²SCAN+rVV10": {"on_each_member's_sign": {"agree": 4, "disagree": 0}, "on_each_pair's_order": {"agree": 0, "disagree": 0, "too_close_to_tell": 6}, "mean_difference": 0.0075, "mean_absolute_difference_as_percent_of_the_mean_size": 2.7, "mean_absolute_difference_in_changes_between_members_as_percent_of_their_mean_size": null}, "RPBE against r²SCAN+rVV10": {"on_each_member's_sign": {"agree": 4, "disagree": 0}, "on_each_pair's_order": {"agree": 0, "disagree": 0, "too_close_to_tell": 6}, "mean_difference": 0.115, "mean_absolute_difference_as_percent_of_the_mean_size": 40.7, "mean_absolute_difference_in_changes_between_members_as_percent_of_their_mean_size": null}}}]}